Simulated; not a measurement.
{"formula": "Y3Co7Cu2", "space_group": "R-3m", "property": "orbital make-up of the electronic states", "method": {"name": "r²SCAN, with Löwdin's projections of the states", "program": "our DFT code", "known_error": "In our tests on 61 crystals, our DFT code and VASP agreed within 0.05 eV on a centre and 1 point on a share nine times in ten, but another choice of orbitals often changes a share by 10 to 60% of itself, and typically moves a centre by 0.1 eV, or by 0.3 for an early metal's d and 0.7 for a metal's p."}, "notes": ["Our DFT code projects the states on free atoms' orbitals, made orthogonal by Löwdin's method, and our own script averages over energy, so counts and shares are approximate.", "A shell's centre is the mean energy of the middle 80% of its filled states, over all its element's atoms, and its marks are the means around their 10% and 90% points. Its count includes its share of the bonds, so a formally empty shell has one too.", "Energies are from the Fermi level, and states are counted down to −12 eV, or −17 for Y 4d. A shell may have gaps between its marks, so its centre is a mean and needn't be a level. Weight in a distant band can pull a mark far out, and the centre too.", "Densities of states are of both spins, and are converged to about 5%, except beside narrow peaks and in dips. Those at the Fermi level are averaged over about 0.1 eV, so beside a steep edge they take in its tail.", "The rest of the states lies in shells that aren't named, such as most elements' outer s, or in no orbital, as between the atoms. Most metals' empty p shells aren't projected on, so their neighbours' counts and shares take in part of that weight.", "The d shell of Y is wide enough to take in part of the neighbours' states, so its weight in the filled states and at the Fermi level can be too high.", "The remaining notes are on the crystal's structure and ground state.", "r²SCAN puts the magnetic metals Cr, Fe and Co too low in energy beside many of their compounds, so one that has been made can seem unstable, most of all where that element is among its competing phases.", "r²SCAN can give a metal moments that are too large, or that the real one lacks, and can choose the wrong order."], "values": {"filled_shells": {"Y 4d": {"electrons_per_atom": 2.4, "centre_eV": -2.43, "lower_mark_eV": -4.8, "upper_mark_eV": -0.5}, "Co 3d": {"electrons_per_atom": 7.8, "centre_eV": -2.28, "lower_mark_eV": -4.0, "upper_mark_eV": -0.8}, "Cu 3d": {"electrons_per_atom": 9.7, "centre_eV": -3.36, "lower_mark_eV": -4.3, "upper_mark_eV": -2.0}}, "states_at_the_fermi_level_per_eV_per_atom": 0.47, "mean_states_per_eV_per_atom_in_ranges_from_the_fermi_level": {"−1.5 to 0 eV": 1.05, "−0.3 to 0 eV": 0.71, "0 to 0.3 eV": 0.45, "0 to 1.5 eV": 0.81}, "shares_at_the_fermi_level_percent": {"Co 3d": 51, "Y 4d": 23, "Cu 3d": 3, "the rest": 24}, "states_at_the_fermi_level_per_eV_per_atom_of_its_element": {"Y 4d": 0.43, "Co 3d": 0.41, "Cu 3d": 0.074}}, "structure": {"cell": {"a": 4.901, "c": 25.665}, "sites": [["Y", "3a", 0, 0, 0], ["Y", "6c", 0, 0, 0.1382], ["Co", "3b", 0, 0, 0.5], ["Co", "18h", 0.1682, 0.8318, 0.2528], ["Cu", "6c", 0, 0, 0.3324]], "relaxed_in": "r²SCAN", "starting_structure": "a calculated one from the Alexandria database"}, "ground_state": {"method": "r²SCAN", "program": "our DFT code", "energy_above_hull_meV_per_atom": 38, "magnetic_order": "ferromagnetic"}, "notes_on_the_results": {"notes": ["Within 1.5 eV of the Fermi level the density of states, per eV and atom and averaged over about 0.1 eV, is highest (1.74) at the lower end of that range. Within 1.5 eV of the Fermi level it is lowest (0.42) at +0.10 eV."]}, "run_times": {"this_property": ["Our DFT code, r²SCAN single point with density of states (12 atoms, 9×9×9 k-mesh, 16×16×16 k-mesh for the density of states, spin-polarised): 1.8 min on 16 vCPUs (AMD EPYC)."]}}